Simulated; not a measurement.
{"formula": "K2CaUS4", "space_group": "P2/m", "property": "refractive index and optical absorption", "method": {"name": "r²SCAN+rVV10 by independent particles, moved to HSE06's gap, without excitons, local fields, phonons or spin–orbit coupling", "program": "dft", "known_error": "We have no test on magnets, and in our tests on 54 other crystals with direct gaps over 1.2 eV, it missed the refractive index measured below the gap by 3% on average."}, "notes": ["Spin–orbit coupling, which is left out, splits a partly filled f shell, and may change the gap and this spectrum markedly.", "The onsets share the error of HSE06's gap. We have no test on such magnets, and in our tests on four magnetic dioxides of actinides HSE06 missed the measured gap by 0.3 eV on average.", "Coordinates of k are in the reciprocal axes of the conventional cell.", "The remaining notes are on the crystal's structure and ground state.", "A partly filled 5f shell has several states in r²SCAN, and a calculation can end in one that is up to 0.1 eV per atom above the lowest, with another gap and another ranking of the magnetic orders.", "The ground state's moments on uranium are the spins alone, without the orbital moments that spin–orbit coupling brings. The real moments on uranium, and their order, may be quite different, or they may vanish.", "r²SCAN puts the filled 5f levels of uranium too high and the empty ones too low, so the real gap may be much wider than r²SCAN's.", "r²SCAN+rVV10 can choose the wrong magnetic order, or give one to a crystal that really has none."], "caution": "Some of these results are doubtful; see the notes after them.", "structure": {"cell": {"a": 7.039, "b": 4.129, "c": 7.599, "beta": 107.99}, "sites": [["K", "1a", 0, 0, 0], ["K", "1e", 0.5, 0.5, 0], ["Ca", "1f", 0, 0.5, 0.5], ["U", "1g", 0.5, 0, 0.5], ["S", "2m", 0.2512, 0, 0.7039], ["S", "2n", 0.2746, 0.5, 0.2948]], "relaxed_in": "r²SCAN+rVV10", "starting_structure": "a calculated one from the Alexandria database"}, "values": {"refractive_index_at_long_wavelengths": 2.06, "electronic_permittivity": 4.26, "refractive_index_at_589_nm": 2.15, "refractive_index_at_589_nm_by_polarisation": {"at 39° from c": 2.03, "at 21° from a": 2.16, "along b": 2.26}, "birefringence_at_long_wavelengths": 0.16, "birefringence_at_589_nm": 0.235, "abbe_number": null, "onset_of_direct_absorption_at_1_per_μm_eV": 2.83, "onset_above_band_gap_eV": 0.41, "onset_of_direct_absorption_at_10_per_μm_eV": 3.25, "direct_absorption_at_589_nm_per_μm": 0, "efficiency_of_an_ideal_solar_cell_0.5_μm_thick_by_direct_absorption_percent": 5.6}, "ground_state": {"method": "r²SCAN+rVV10", "program": "dft", "energy_above_hull_meV_per_atom": 0, "magnetic_order": "ferromagnetic", "kind_of_order_is_decided_in_this_method": false}, "notes_on_the_results": {"notes": ["Every transition is moved up by 1.84 eV, which makes the least direct gap 2.55 eV, as in HSE06. The band gap in HSE06 is 2.41 eV, and without phonons nothing is absorbed between the two.", "The transition across r²SCAN+rVV10's least direct gap, at the zone-boundary point k = (0.5, 0, −0.5), is forbidden or nearly so: its Kane energy 2|p|²/m is under 0.01 eV. No transition at that point up to 3.0 eV higher has a mean Kane energy of 1 eV.", "Some polarisation reaches 1 per μm at 2.80 eV, and at 3.05 eV all of them do, a spread of 0.25 eV. The first polarisation lies along b and the last at 36° from c, 90° apart.", "Up to 10 eV, the mean ε₂, smoothed by 0.1 eV, has peaks of 1.9 at 3.4 eV and 4.9 at 5.8 eV.", "The mean index rises by 0.0898 from 656 to 486 nm, for an Abbe number of 12.8, which doesn't count, since the crystal absorbs at or near those wavelengths.", "Sunlight (AM1.5G) offers 7.3 mA/cm² above the band gap of 2.41 eV, of which a film 500 nm thick on a mirror, with no reflection at its front, absorbs 2.9 by direct transitions. With only the radiative loss of a perfect absorber with that gap, a film's efficiency would be 5.6%. That is as uncertain as the absorption near the edge.", "The shift exceeds the gap that it corrects, so the strength of the absorption near the edge is uncertain. Where that absorption is strong, the index is uncertain too, even at long wavelengths. In a magnet one shift for all transitions is crude, and those within an ion's own shell, which colour many such crystals, are missing. With uranium, spin–orbit coupling could lower the edge by anything from almost nothing to about 1.2 eV, and no value from this spectrum is corrected for that. If p, d or f levels of uranium form a band edge, spin–orbit coupling mixes them, which can brighten a weak or forbidden transition, though not one that parity forbids, and can shrink the spread between polarisations. r²SCAN+rVV10 misplaces the f levels of uranium, so the transitions from or to them are unreliable.", "The remaining notes are on the crystal's structure and ground state.", "The magnetic order is undecided, since the lowest states are too close to rank with confidence."]}, "run_times": {"this_property": ["HSE06 single point with band energies, 2 runs (8 atoms, 45 k-points, bands at 8 k-points, spin-polarised): 2.7 to 4.8 min each on 16 vCPUs.", "PBEsol+U single point, 3 runs (8 atoms, 12 k-points, spin-polarised): 9 to 41 s each on 4 vCPUs (Intel Xeon), summing to 73 s.", "PBEsol+U search for the lowest filling of the orbitals (8 atoms, 12 k-points, spin-polarised, light settings): 3.2 min on 4 vCPUs (Intel Xeon).", "r²SCAN+rVV10 single point with independent-particle optics, 2 runs (8 atoms, 200 k-points, spin-polarised): 2.0 min (1 k-point for the optics, 30 empty bands) and 2.5 min (56 empty bands, k·p interpolation between the k-points) on 16 vCPUs.", "Together these used 3.5 vCPU-hours."]}}